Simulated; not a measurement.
{"formula": "ThOSe", "space_group": "P4/nmm", "property": "point defect", "of": {"defect": "F on O's site"}, "method": {"name": "HSE06 supercell at one k-point, with the atoms held where r²SCAN left them after a search in PBEsol, and corrected for its size", "program": "VASP 6.6.1, with our DFT code for the band gap and the permittivities, and pydefect 0.10.1 for the correction"}, "notes": ["Charges from +1 to −1 were calculated, in a supercell of 48 atoms whose images lie 10.7 Å apart. There, at one mean-value k-point, away from Γ, VASP relaxed ten defect structures with PBEsol, and then, with r²SCAN, the best at each charge that the defect held. A relaxation stops, often at its first step in the second functional, once it is predicted to gain under 4 meV more in the first or 8 meV in the second, and that gain is counted. One that runs out of steps may have up to 50 meV left. The size correction (after Kumagai and Oba) uses a static permittivity of 22 to 26 by axis.", "Only the nearest neighbours are listed, so longer bonds may be left out.", "A shallow level's depth isn't the hybrid's own, since the model takes its mass and permittivity from the study in r²SCAN.", "The remaining notes are on the crystal's structure and ground state.", "The gap in r²SCAN is typically 20 to 30% too narrow, by our tests.", "With spin–orbit coupling a gap in r²SCAN is usually too narrow, so it needn't be nearer the real one than the gap without."], "caution": "Some of these results are doubtful; see the notes after them.", "values": {"host_band_gap_eV": 1.61, "stable_charges": [1, 0], "transition_levels": [{"charges": "+1/0", "above_valence_band_eV": 1.6, "below_conduction_band_eV": 0.01, "kind": "shallow donor"}]}, "structure": {"origin_choice": 2, "cell": {"a": 4.038, "c": 7.071}, "sites": [["Th", "2c", 0.25, 0.25, 0.1876], ["O", "2a", 0.75, 0.25, 0], ["Se", "2c", 0.25, 0.25, 0.6384]], "relaxed_in": "r²SCAN", "starting_structure": "a measured one from the Crystallography Open Database"}, "ground_state": {"method": "r²SCAN", "program": "our DFT code", "energy_above_hull_meV_per_atom": 0, "magnetic_order": "none"}, "notes_on_the_results": {"notes": ["VASP then ran HSE06 on two of the defect's structures and on the perfect cell, with the atoms held. Those are the states that were stable in r²SCAN or might become so, and the hybrid hasn't tested any other charge. The valence-band top is the perfect cell's highest level, moved by r²SCAN's step from its k-point to the true top, and the gap of 1.6 eV is HSE06's by our DFT code. These values leave out spin–orbit coupling, which narrows the ground state's gap by 0.20 eV.", "As the Fermi level rises through the gap, the defect's charge goes from +1 to 0. (+1/0) is shallow: no deeper state of its electron was found, and a hydrogen-like model with a calculated band mass of 0.5 free-electron masses binds it by roughly 0.011 eV. No negative state was found to be stable in the gap.", "Counting from the valence-band top, the study from r²SCAN's energies, in the same gap, has (+1/0) shallow, about 0.011 eV from the conduction-band bottom by a hydrogen-like model.", "At a charge of +1, it has 4 Th at 2.54 Å and 4 O at 2.83 Å, where O had 4 Th at 2.42 Å and 4 O at 2.86 Å.", "In HSE06 some of the charge is in a band at a charge of 0, so that state is left out.", "Much of the conduction-band bottom lies on Th, whose 5f levels r²SCAN misplaces, so the defect's levels are less sure than usual. At a charge of −1 the extra electrons spread widely from each of the search's usual starting structures that settled in PBEsol, whose conduction band lies too low. So four distorted starting structures were relaxed again at a k-point where that band lies 0.45 eV higher. None gave a settled structure with those electrons localised in the gap. A DX centre isn't ruled out.", "These further numbers aren't settled. A state at a charge of 0 isn't counted, since some of the charge is in a band. If it is counted, then by HSE06's own states, at +1 and 0, (+1/0) lies 0.41 eV inside the conduction band. The energy of so spread an electron depends on the cell. At its one k-point, the perfect crystal's lowest empty level lies 0.70 eV above the conduction-band bottom, and the electron gains up to 0.14 eV by exchange with itself."], "on_the_method": {"known_error": "Twenty donors' levels were 0.13 eV from measured ones on average, but the eight deeper than 0.1 eV were 0.3 off and the worst 1.2."}}, "run_times": {"this_property": ["Our DFT code, r²SCAN single point (6 atoms, 72 k-points): 6 s on 4 vCPUs (AMD EPYC).", "Our DFT code, HSE06 single point (6 atoms, 128 k-points): 35 s on 16 vCPUs (AMD EPYC).", "Our DFT code, r²SCAN single point with band energies (6 atoms, 144 k-points, bands at 4 k-points): 7 s on 4 vCPUs (AMD EPYC).", "Our DFT code, r²SCAN DFPT Γ-point phonons, permittivity and Born charges with their ground state (6 atoms, 192 k-points, further k-points of its own for the field's response): 34 s on 16 vCPUs (AMD EPYC).", "pydefect, finite-size charge corrections, 10 runs: 2 to 3 s each on 4 vCPUs, summing to 22 s.", "Its runs, timed or not, include those on the perfect crystal, and the semilocal search for the defect's structures."]}}